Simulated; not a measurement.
{"formula": "Cs2Hg2UBr6", "space_group": "C2/m", "property": "Bader charges", "method": {"name": "r²SCAN+rVV10, with Bader's analysis of the density", "program": "our DFT code", "known_error": "In our tests on over 100 crystals, our DFT code's and VASP's mean charges of an element differed by 0.01 e in the median, and by about 0.3 e at most, in perchlorates, where our DFT code's match a calculation with all the electrons."}, "notes": ["A Bader charge is not an oxidation state: in a salt it's usually smaller, and in an alloy it also counts how the atoms share the space.", "Our own script averages the atoms' charges, and gives any maximum of the density on a bond between two like atoms of a non-metal or metalloid to those atoms.", "The values leave out spin–orbit coupling.", "The remaining notes are on the crystal's structure and ground state.", "A partly filled 5f shell has several states in r²SCAN, and a calculation can end in one that is up to 0.1 eV per atom above the lowest, with another gap and another ranking of the magnetic orders.", "The ground state's moments on uranium are the spins alone, without the orbital moments that spin–orbit coupling brings. The real moments on uranium, and their order, may be quite different, or they may vanish.", "r²SCAN puts the filled 5f levels of uranium too high and the empty ones too low, so the real gap may be much wider than r²SCAN's, as it was by 1.5 to 2 eV in our tests of three dioxides.", "With spin–orbit coupling a gap in r²SCAN+rVV10 is usually too narrow, so it needn't be nearer the real one than the gap without.", "r²SCAN+rVV10 can choose the wrong magnetic order, or give one to a crystal that really has none."], "caution": "The crystal's structure or ground state is in some doubt; see the notes after the results.", "values": {"mean_charges_e": {"Cs": 0.85, "Hg": -0.02, "U": 2.22, "Br": -0.65}, "mean_basin_volumes_Å3": {"Cs": 40.0, "Hg": 39.5, "U": 20.2, "Br": 39.2}}, "structure": {"cell": {"a": 8.663, "b": 16.206, "c": 7.023, "beta": 120.89}, "sites": [["Cs", "4g", 0, 0.3254, 0], ["Hg", "4h", 0, 0.196, 0.5], ["U", "2a", 0, 0, 0], ["Br", "4i", 0.1922, 0, 0.7804], ["Br", "8j", 0.2391, 0.1218, 0.2717]], "relaxed_in": "r²SCAN+rVV10", "starting_structure": "a calculated one from the Alexandria database"}, "ground_state": {"method": "r²SCAN+rVV10", "program": "our DFT code", "energy_above_hull_meV_per_atom": 131, "magnetic_order": "ferromagnetic", "kind_of_order_is_decided_in_this_method": false}, "notes_on_the_results": {"notes": ["The basins leave out 2% of the cell, where the density is under 0.001 electrons per bohr³.", "The remaining notes are on the crystal's structure and ground state.", "The crystal's relaxation moved far from the starting structure.", "The crystal's strongest bonds, judged by their lengths, formed layers before its relaxation, and now form a three-dimensional network.", "The magnetic order is undecided, since the lowest states are too close to rank with confidence. The spins lie 7.0 Å or more apart and hardly couple, so they would be paramagnetic at all but the lowest temperatures."]}, "run_times": {"this_property": ["Our DFT code, r²SCAN+rVV10 single point with Bader charges (11 atoms, 96 k-points, spin-polarised): 80 s on 16 vCPUs (Intel Xeon)."]}}